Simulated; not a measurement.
{"what": "the Si 2p and O 1s XPS lines at a defect", "defect": "a vacancy of O", "place": "3.0 Å into the amorphous SiO₂ from interface 2, amorphous InGaZnO₄ over amorphous SiO₂", "stack": "amorphous SiO₂ on amorphous InGaZnO₄", "series": ["XPS lines: the O vacancy in a stack of amorphous SiO₂ on amorphous InGaZnO₄, by its depth at interface 2, amorphous InGaZnO₄ over amorphous SiO₂"], "model": "The clean cell has 245 atoms and is 11.0 × 11.0 Å in the plane. It repeats 14 Å of amorphous InGaZnO₄ and 12 Å of amorphous SiO₂, with no vacuum. The periodic stack has 14 Å of amorphous InGaZnO₄ and 12 Å of amorphous SiO₂, with two abrupt interfaces and no hydrogen. Both glasses were melted and quenched together, with walls to keep their cations from mixing, on the learned potential NEP89, and then annealed on the learned potential PET-MAD, while a restraint kept the layers from polarising along the normal. This one was chosen from 8 that r²SCAN relaxed, by their energies, gaps, built-in fields and odd coordinations. r²SCAN aged it by keeping whichever of 644 local disturbances lowered it, and relaxed its atoms and its period at a fixed area. The disorder of so small a cell leaves a built-in field of about 0.6 V/nm in the amorphous SiO₂, in r²SCAN. It is one model of many possible local structures.", "method": "XPS binding energies by ΔSCF in VASP 6.6.1, with plane waves to 420 eV and PAW potentials, in the screened hybrid HSE06, the meta-GGA r²SCAN and the GGA PBEsol, each self-consistent. A binding energy is the total energy with one core electron taken from one atom, less the ground state's, with the atoms held. The valence electrons relax about the hole. The hole is spherical and has no spin, and the other core electrons are frozen, so there are no multiplets, spin–orbit splittings, satellites or widths. The structures were relaxed beforehand in our DFT code's HSE06. The runs have the one k-point (¼, ¼, ¼). The electron leaves the cell, and the hole's periodic images are removed by this study's own solution of Komsa and Pasquarello's model, with the layers' calculated optical permittivities. That leaves a lone hole at its nearest interface, with the thick layer on each side going on for ever, and with any layer of under 8.5 Å between them as it is. No layer has free carriers. The defect has the lowest form that a search found near its site, from starts that were built by rule or proposed by learned potentials. It's named as it was built, and its bonds show what it became. Only a few of the added and near atoms have a hole. Most near ones were picked for a bond to an added atom or for the largest change of their potential in our DFT code, so they aren't typical. Each charge has the spin that a search for lower electronic states found in our DFT code, and keeps it with the hole. Of the charges that stayed at the defect, those given are up to three that HSE06 has lowest as the Fermi level crosses the upper half of the gap of amorphous InGaZnO₄, with the one at its top, and the neutral one of a bare O vacancy. None under −4 was tried, and those over +4 only for some impurities and added protons. The defect's own images are removed by that model too, with static permittivities, and its cell is lined up with the clean stack at the far atoms. The PAW files are Ga_d, In_d, O, Si_GW and Zn. VASP's warning from BRMIX comes once, as a charged cell's run starts from neutral atoms' densities, and is harmless there. Where mixing didn't settle, a run went on by direct minimisation, and any error from FEXCP is that first try's.", "known_errors": "Against measurements, this study's HSE06 values (r²SCAN's at metals) were off on average by 0.32 eV (28.4%) in 55 shifts of atoms at interfaces or defects (with the right sign in 50 of the 51 of 0.3 eV or more), 0.33 eV (12.1%) in 16 shifts between layers (with the right sign in 16 of the 16 of 0.3 eV or more) and 0.42 eV (42% of a typical shift of 1 eV) in 38 lines counted from another element's or from a metal's Fermi level. Our marks are 25% with nine right signs in ten for each of the first two groups, and 0.5 eV for the third. By those, the first misses. Without GeO₂'s values, whose miss led us to change Ge's PAW file, the first group was 0.29 eV (26.6%) off, and the first misses. 49 more measured values have no calculated one. A measured peak's assignment to a bonding is itself often inferred, and some were measured on another shell, as Ga's and Ge's 3d. Of the shifts in the first two groups, Si's 36 were 0.20 eV (10.8%) off; O's 12 were 0.50 eV (32.1%) off. As a test of the frozen core, HSE06's shifts between gas molecules were set against all-electron ΔSCF in PySCF: Si 2p was, on average over 5 shifts, 0.26 eV (12%) too large; O 1s was, on average over 15 shifts, 0.02 eV (1%) off. In r²SCAN, a cell of twice the area moved six shifts in three clean stacks by up to 0.04 eV (4% of a shift of 1 eV), and a 4 × 4 mesh of k-points by up to 0.01. A shift between two layers includes this model's interface dipole. Its error can only be judged from the band offsets, which have the functional's own error too. In our DFT code's HSE06 its barrier for holes from amorphous InGaZnO₄ into amorphous SiO₂, as a mean over its interfaces, is 0.81 eV (51%) under one laboratory's measurement. Over this study's defects the size checks average 0.02, 0.03 and 0.07 eV at charges 0, ±1 and ±2 (about 9, 3 and 6% of the initial-state changes), though far-reaching forms have none. At ±3 and ±4, where few have one, the correction for the defect's images averages 0.4 eV (25%). No higher charge has one, so those are the least sure. ", "notes": ["With the defect in charge +2, Si145 lies 1.3 Å from its own site in the clean stack; 5 bonds beyond the defect's own atoms have formed or broken, so the changes include a rearrangement of the stack."], "conventions": "A shift is positive where the binding energy is higher, and counts from a layer's mean line in the clean stack: Si 2p from that of the amorphous SiO₂ and O 1s from that of the amorphous InGaZnO₄. A mean line is that of the layer's regular inner atoms, with their mean initial state and the mean screening of up to three of them. A shift's initial-state part is that of the core's Kohn–Sham level in the ground state, and its final-state part is the rest, which comes from how the hole is screened. Each binding energy is calculated as a difference from the same line in a gas, and put on an absolute scale by the measured Si 2p at 107.3 eV in SiH₄ (as given in Ozaki, arXiv:1607.05544, 2016) and O 1s at 539.9 eV in H₂O (as given in Huang, J. Chem. Theory Comput., 20, 7990, 2024). A shift uses no measured value. The valence edge of amorphous InGaZnO₄ is its bulk's, at the layer's middle in the clean stack, in each functional's own bands, and a crystal's includes spin–orbit coupling. Its distance from this cell's last filled level is our DFT code's, with r²SCAN's for PBEsol. A measurement from the Fermi level is higher by that level's height over the edge. An IAO charge is an atom's charge in our DFT code's intrinsic atomic orbitals, in HSE06, without the hole. Atoms keep their numbers in the clean stack. A depth counts from the plane that divides two layers, which an interface's own atoms can lie on either side of. Interface 1 is amorphous InGaZnO₄ under amorphous SiO₂. Interface 2 is amorphous InGaZnO₄ over amorphous SiO₂. Added atoms follow the last. A change is an atom's binding energy with the defect, less its own in the clean stack. Places in Å count from the defect's centre, with z across the layers. In the model of the images the defect is three Gaussian charges of either sign, at that centre and 4 Å above and below it, which add up to its own and are fitted to the far atoms' levels. A size check is what a cell of twice the area, relaxed again, would add to a line's initial-state part, going by the potential at that atom in our DFT code's HSE06. The values don't include it.", "mean_lines_of_the_clean_stack": [{"line": "O 1s", "layer": "amorphous InGaZnO₄", "inner_atoms": 48, "of_which_a_hole_counts_in_the_mean": 3, "shift_eV": "the zero", "O 1s binding energy from the valence edge of amorphous InGaZnO₄, eV": {"HSE06": 527.8, "r²SCAN": 528.65, "PBEsol": 529.04}, "standard_deviation_of_their_initial_state_shifts_in_PBEsol_eV": 0.29, "slope_of_the_layer's_initial_state_shifts_along_z_in_PBEsol_eV_per_nm": -0.1, "part of the line that is screening by the other layers, in the continuum model, eV": 0.04}, {"line": "Si 2p", "layer": "amorphous SiO₂", "inner_atoms": 19, "of_which_a_hole_counts_in_the_mean": 3, "shift_eV": "the zero", "Si 2p binding energy from the valence edge of amorphous InGaZnO₄, eV": {"HSE06": 100.33, "r²SCAN": 101.15, "PBEsol": 101.21}, "standard_deviation_of_their_initial_state_shifts_in_PBEsol_eV": 0.23, "slope_of_the_layer's_initial_state_shifts_along_z_in_PBEsol_eV_per_nm": 0.53, "part of the line that is screening by the other layers, in the continuum model, eV": -0.11}, {"line": "O 1s", "layer": "amorphous SiO₂", "inner_atoms": 37, "of_which_a_hole_counts_in_the_mean": 3, "shift_eV": {"HSE06": 1.6, "r²SCAN": 1.64, "PBEsol": 1.53}, "O 1s binding energy from the valence edge of amorphous InGaZnO₄, eV": {"HSE06": 529.41, "r²SCAN": 530.29, "PBEsol": 530.57}, "standard_deviation_of_their_initial_state_shifts_in_PBEsol_eV": 0.22, "slope_of_the_layer's_initial_state_shifts_along_z_in_PBEsol_eV_per_nm": 0.53, "part of the line that is screening by the other layers, in the continuum model, eV": -0.09}], "the_same_atoms_in_the_clean_stack": [{"atom": "Si145", "place": "4.3 Å into the amorphous SiO₂ from interface 2", "bonds_angstrom": {"O239": 1.603, "O139": 1.614, "O91": 1.614, "O120": 1.642}, "iao_charge": 1.83, "Si 2p shift, eV": {"HSE06": 0.34, "PBEsol": 0.29}, "parts_of_PBEsol's_shift_eV": {"initial_state": 0.36, "final_state": -0.07}}, {"atom": "Si160", "place": "2.4 Å into the amorphous SiO₂ from interface 2", "bonds_angstrom": {"O126": 1.601, "O124": 1.628, "O217": 1.628, "O120": 1.634}, "iao_charge": 1.82, "Si 2p shift, eV": {"PBEsol": 0.4}, "parts_of_PBEsol's_shift_eV": {"initial_state": 0.55, "final_state": -0.15}}, {"atom": "O191", "place": "5.5 Å into the amorphous SiO₂ from interface 1", "bonds_angstrom": {"Si144": 1.628, "Si164": 1.634}, "bond_angles_degrees": [132], "iao_charge": -0.92, "O 1s shift, eV": {"HSE06": 1.54, "r²SCAN": 1.57, "PBEsol": 1.47}, "parts_of_PBEsol's_shift_eV": {"initial_state": -0.31, "final_state": 1.78}}], "with_the_defect": [{"charge": "+2", "net_spin_moment_mu_B": 0, "Fermi levels at which our DFT code's HSE06 has it lowest of the charges that stayed at the defect, in eV over the valence edge of amorphous InGaZnO₄ where that layer comes nearest, in a gap of 2.62 eV": [0.0, 2.62], "place": "3.0 Å into the amorphous SiO₂ from interface 2", "new_bonds_angstrom": {"Ga6–O213": 2.06, "Zn42–O204": 2.1, "O71–Si160": 1.63, "Si145–O191": 1.76}, "broken_bonds_angstrom": {"Ga6–O81": 2.76, "In21–O71": 3.18, "Zn42–O71": 3.42}, "atoms_with_a_hole": [{"atom": "Si145", "which": "3.0 Å from the defect's centre", "place": "5.4 Å into the amorphous SiO₂ from interface 2", "bonds_angstrom": {"O139": 1.579, "O239": 1.589, "O91": 1.613, "O191": 1.761}, "iao_charge": 1.84, "Si 2p shift, eV": {"HSE06": 2.16, "r²SCAN": 2.11, "PBEsol": 2.0}, "parts_of_PBEsol's_shift_eV": {"initial_state": 2.13, "final_state": -0.13}, "change_eV": {"HSE06": 1.82, "r²SCAN": 1.78, "PBEsol": 1.71}, "parts_of_PBEsol's_change_eV": {"initial_state": 1.76, "final_state": -0.05}, "size_check_eV": -0.07}, {"atom": "Si160", "which": "2.7 Å from the defect's centre", "place": "2.2 Å into the amorphous SiO₂ from interface 2", "bonds_angstrom": {"O126": 1.587, "O124": 1.609, "O217": 1.623, "O71": 1.63}, "iao_charge": 1.84, "parts_of_PBEsol's_shift_eV": {"initial_state": 1.04, "final_state": -0.13}, "change_eV": {"HSE06": 0.57, "r²SCAN": 0.54, "PBEsol": 0.51}, "parts_of_PBEsol's_change_eV": {"initial_state": 0.49, "final_state": 0.02}, "size_check_eV": 0.08}, {"atom": "O191", "which": "4.7 Å from the defect's centre", "place": "5.7 Å into the amorphous SiO₂ from interface 1", "bonds_angstrom": {"Si145": 1.761, "Si144": 1.777, "Si164": 1.809}, "bond_angles_degrees": [112, 117, 126], "iao_charge": -0.84, "O 1s shift, eV": {"HSE06": 4.8, "r²SCAN": 4.78, "PBEsol": 4.54}, "parts_of_PBEsol's_shift_eV": {"initial_state": 3.09, "final_state": 1.45}, "change_eV": {"HSE06": 3.26, "r²SCAN": 3.21, "PBEsol": 3.07}, "parts_of_PBEsol's_change_eV": {"initial_state": 3.4}, "size_check_eV": 0.01}], "near_atoms_angstrom": {"O126": [-2.2, -0.83, -0.72], "O124": [-2.05, 1.34], "Si160": [-2.5, -0.74], "O110": [-2.37, -1.33], "O91": [-0.14, 2.22, -1.81], "O139": [-0.13, -2.7], "Si145": [1.13, 1.41, -2.38], "O217": [-1.79, -2.02, 1.53], "O132": [1.2, -2.62, 1.15], "Si142": [0.3, -1.61, -2.75], "O180": [-0.13, 1.68, 2.74], "O239": [2.44, -1.48], "Si163": [1.56, -3.02, -0.38], "O199": [2.95, 1.34, 1.17], "Si170": [-1.69, 1.94, 2.33], "Si173": [-2.57, -0.89, -2.27], "O84": [-1.25, -1.36, -3.07], "O191": [1.41, 2.36, -3.83]}, "PBEsol's initial-state changes of the near atoms' lines, with no hole, eV": {"O126 1s": 0.73, "O124 1s": 0.84, "Si160 2p": 0.49, "O110 1s": 0.92, "O91 1s": 1.32, "O139 1s": 1.55, "Si145 2p": 1.76, "O217 1s": 0.52, "O132 1s": 0.73, "Si142 2p": 1.1, "O180 1s": 0.66, "O239 1s": 1.39, "Si163 2p": 0.83, "Si170 2p": 0.63, "Si173 2p": 0.79, "O84 1s": 0.92}}, {"charge": "0", "net_spin_moment_mu_B": 0, "Fermi levels at which our DFT code's HSE06 has it lowest of the charges that stayed at the defect, in eV over the valence edge of amorphous InGaZnO₄ where that layer comes nearest, in a gap of 2.62 eV": "none", "place": "3.0 Å into the amorphous SiO₂ from interface 2", "new_bonds_angstrom": {"Si145–Si160": 2.5}, "atoms_with_a_hole": [{"atom": "Si145", "which": "1.3 Å from the defect's centre", "place": "4.0 Å into the amorphous SiO₂ from interface 2", "bonds_angstrom": {"O239": 1.617, "O91": 1.626, "O139": 1.629, "Si160": 2.499}, "iao_charge": 1.4, "parts_of_PBEsol's_shift_eV": {"initial_state": 0.19, "final_state": -0.6}, "change_eV": {"HSE06": -0.75, "r²SCAN": -0.8, "PBEsol": -0.7}, "parts_of_PBEsol's_change_eV": {"initial_state": -0.18, "final_state": -0.52}, "size_check_eV": 0.02}, {"atom": "Si160", "which": "1.5 Å from the defect's centre", "place": "2.6 Å into the amorphous SiO₂ from interface 2", "bonds_angstrom": {"O126": 1.621, "O124": 1.644, "O217": 1.656, "Si145": 2.499}, "iao_charge": 1.36, "parts_of_PBEsol's_shift_eV": {"initial_state": 0.37, "final_state": -0.64}, "change_eV": {"HSE06": -0.73, "r²SCAN": -0.78, "PBEsol": -0.67}, "parts_of_PBEsol's_change_eV": {"initial_state": -0.18, "final_state": -0.49}, "size_check_eV": -0.01}, {"atom": "O191", "which": "4.9 Å from the defect's centre", "place": "5.5 Å into the amorphous SiO₂ from interface 1", "bonds_angstrom": {"Si144": 1.627, "Si164": 1.631}, "bond_angles_degrees": [131], "iao_charge": -0.92, "O 1s shift, eV": {"HSE06": 1.5, "r²SCAN": 1.53, "PBEsol": 1.43}, "parts_of_PBEsol's_shift_eV": {"initial_state": -0.35, "final_state": 1.78}, "change_eV": {"HSE06": -0.04, "r²SCAN": -0.04, "PBEsol": -0.04}, "parts_of_PBEsol's_change_eV": {"initial_state": -0.04, "final_state": 0.0}, "size_check_eV": 0.0}], "near_atoms_angstrom": {"Si145": [0.36, 0.69], "Si160": [-1.34, -0.43, 0.42], "O239": [1.78, 1.2, -0.45], "O124": [-1.87, 0.85, 1.3], "O139": [0.77, -0.23, -2.31], "O91": [-0.45, 2.04, -1.47], "O217": [-1.28, -1.78, 1.38], "O126": [-2.48, -0.83, -0.65], "O110": [0.57, -2.58, -1.24], "Si142": [0.28, -1.75, -2.6], "O132": [1.49, -2.65, 1.2], "O180": [0.0, 1.74, 2.85], "Si170": [2.06, 2.34], "Si158": [3.33, 1.24, -0.04], "O84": [-1.3, -1.65, -2.86], "Si173": [-2.64, -1.04, -2.24], "Si163": [1.75, -3.16, -0.31], "O191": [1.35, 2.47, -3.97]}, "PBEsol's initial-state changes of the near atoms' lines, with no hole, eV": {"Si145 2p": -0.18, "Si160 2p": -0.18, "O239 1s": 0.08, "O124 1s": 0.02, "O139 1s": 0.07, "O91 1s": -0.04, "O217 1s": -0.07, "O126 1s": 0.0, "O110 1s": 0.11, "Si142 2p": 0.05, "O132 1s": 0.06, "O180 1s": 0.05, "Si170 2p": 0.03, "Si158 2p": 0.04, "O84 1s": 0.01, "Si173 2p": -0.01, "Si163 2p": 0.03}}], "agreement_of_the_functionals_on_the_changes": {"margin": 0.1, "all methods": {"on_each_atom's_sign": {"agree": 5, "disagree": 0, "too_close_to_tell": 1}, "on_each_pair's_order": {"agree": 14, "disagree": 0, "too_close_to_tell": 1}}, "r²SCAN against HSE06": {"on_each_atom's_sign": {"agree": 5, "disagree": 0, "too_close_to_tell": 1}, "on_each_pair's_order": {"agree": 14, "disagree": 0, "too_close_to_tell": 1}, "mean_difference": -0.0367, "mean_absolute_difference_as_percent_of_the_mean_size": 3.1, "mean_absolute_difference_in_changes_between_atoms_as_percent_of_their_mean_size": 1.1}, "PBEsol against HSE06": {"on_each_atom's_sign": {"agree": 5, "disagree": 0, "too_close_to_tell": 1}, "on_each_pair's_order": {"agree": 14, "disagree": 0, "too_close_to_tell": 1}, "mean_difference": -0.0417, "mean_absolute_difference_as_percent_of_the_mean_size": 6.6, "mean_absolute_difference_in_changes_between_atoms_as_percent_of_their_mean_size": 6.3}}, "median minutes for one hole on 32 CPUs, with each functional starting from the last one's orbitals": {"PBEsol": 6.0, "r²SCAN": 6.6, "HSE06": 64.7}, "run_times": ["single points of the ground state in VASP, in PBEsol, then r²SCAN, then HSE06, 3 runs (244 to 245 atoms): 4,398 to 5,899 s each on 32 vCPUs (AMD EPYC, Intel Xeon).", "single points with a core hole in VASP, in PBEsol, then r²SCAN, then HSE06, 18 runs (244 to 245 atoms): 3,169 to 8,041 s each on 32 vCPUs (AMD EPYC, Intel Xeon)."]}